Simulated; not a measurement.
{"property": "capture of carriers at a defect's level", "host": "β-Ga₂O₃", "formula": "Ga2O3", "space_group": "C2/m", "defect": "N on a site of O next to Sn on a site of Ga", "symbol": "N_O–Sn_Ga", "level": "(+2/+1)", "lies_on": "site 2 of Ga's 2 kinds (6 O at a mean 2.00 Å in the crystal) and site 3 of O's 3 kinds (3 Ga at a mean 1.87 Å in the crystal)", "series": ["Capture at the levels of N_O–Sn_Ga in β-Ga₂O₃", "Capture at the (+2/+1) level of N_O in β-Ga₂O₃, alone and with a neighbouring defect", "Capture at the (+2/+1) level of Sn_Ga in β-Ga₂O₃, alone and with a neighbouring defect"], "method": "Every value is calculated by DFT, and not measured, in our plane-wave PAW DFT code. Each is under its method's name: the screened hybrid HSE06; DD-r²SCAN, which is r²SCAN with a share of 1/ε∞ = 0.265 of unscreened exact exchange; the middle-range hybrid HISS; or plain r²SCAN, whose gap is too narrow. The cell has 170 sites, on r²SCAN's lattice, with one mean-value k-point and smooth cutoffs centred on 510 eV (HSE06 and HISS) and 540 eV (DD-r²SCAN and r²SCAN). Each charge's start came from a search of many sites, shapes and spins in r²SCAN and HSE06, on an earlier build. HSE06 relaxed those starts. To find two states that a downhill path joins, one charge's structure is then given the other charge and relaxed. Each method relaxed both states at those spins, and followed each along the line through the minima, with closed shells kept unpolarised. Lower electronic states were searched for at both minima's structures, and not at the other points. The points take a looser SCF tolerance than the default, which moved a test's energy by under 0.2 meV. Where the carrier leaves its orbital on the defect, the difference of the two curves is extended as a straight line. Levels have Kumagai and Oba's correction (Phys. Rev. B 89, 195205), and count from that method's own band edges. The ions beyond the cell are added, as a second vibration that a point charge displaces, to the relaxation energies, Huang–Rhys factors, light, barriers and cross-sections. Cross-sections follow Alkauskas, Yan and Van de Walle (Phys. Rev. B 90, 075202), on each method's anharmonic curves. All take HSE06's electron–phonon coupling with the bands within 26 meV of the edge, uncorrected for the cell's charge, and a point charge's Sommerfeld factor at HSE06's harmonic mean mass. That analysis is by our own code. There is no spin–orbit coupling, dispersion term, vibrational entropy or narrowing of the gap by vibrations.", "lab_check": {"result": "This kind missed most of the marks that were set before it was compared with measurements. Only its levels passed. The figures are HSE06's, mostly for Si, Ge and GaN, and no gate oxide or silicon nitride was checked.", "levels": "Passed in HSE06 and DD-r²SCAN, and missed in the other two. 55 of 57 were found, and missed by 0.13 eV on average (10% of the gap), and by up to 0.67. DD-r²SCAN's missed by 0.13, HISS's by 0.18 and r²SCAN's by 0.28. Differences within a host missed by 0.14 eV, which is 90% of their mean size, though those over 0.2 eV had the right sign in 93% of pairs. The only three in oxides (Ga₂O₃ and ZnO) were all about 0.4 eV too shallow (34 to 71% of their depth). HSE06's gaps of GaN and AlN are 8% too narrow, and the other hybrids' 5 to 16% too wide. Oxides' gaps may be further off.", "relaxation_energies": "Missed. 20 were too large by 0.17 eV on average (53% of the measured mean), as an offset and not a factor, and the other hybrids' were larger still. In GaN about 0.07 eV of that comes from how the measured ones are defined. Changes within a host were good to 28%, and those over 0.1 eV had the right sign in 96% of pairs. Ten phonon energies were 37% too low, largely as they leave out the ions beyond the cell.", "light": "Missed. All 16 energies were too low, by 0.45 eV on average (17%; DD-r²SCAN's missed by 12% and HISS's by 11%) and by up to 1.3 in ZnO, though changes over 0.2 eV within a host all had the right sign. Ten widths in GaN were within 11% on average, but their order was unreliable.", "cross_sections": "Missed badly. 30 of 44 got a value. The 16 that release under three times their relaxation energy were off by a median factor of 10, and by up to 10⁵. The other 14 were off by a median factor of about 6,000, and by up to 10¹⁰ or more, nearly all too low, as were all 7 at attractive centres.", "barriers": "Missed. The cross-sections' own had a value for only 11, which missed by 0.02 eV on average, or as much as their size. Of the 16 classical barriers on the curves, 8 were under 0.1 eV, and the rest were 0.12 to 2.3 eV. So a high barrier or a small cross-section here doesn't show that the real capture is slow."}, "known_error": "A random sample, of 69 levels of 25 defects, was repeated in HSE06 in a cell about twice as large, at one k-point. In gaps over 2 eV the levels moved by 0.3% of the gap on average, the relaxation energies by 1.5% of their mean and the barriers by 5% of theirs. In narrower gaps those were 1.3%, 7% and 27%, the last mostly in a few cases. Cross-sections typically moved under twofold, but at worst by over 10⁵ (in Ge). By the later, fuller set of those repeats, about one in nine distances between the minima, and one in seven Huang–Rhys factors, moved by 10% or more. Searching 26 crossings in all coordinates changed their barriers by about 20% of their mean, and lowered 5 by over 0.1 eV. In a small cell, VASP's HSE06 repeated 172 sums of the two relaxation energies to 0.3% of their mean in the wider gaps, and to 0.5% in the narrower. In one more it ended in another electronic state, and was 55% higher. A barrier that rests on an extended curve is rough. Searching 61 defects again, with three times the random moves, found a lower state at 7 of their 183 stable charges (4%).", "definitions": "Q is the mass-weighted distance along the straight line from the higher charge's minimum (x = 0) to the lower's (x = 1). A charge's relaxation energy is its energy at the other's structure above its own minimum. Its phonon energy is from the cell's curvature along Q about that minimum, and its Huang–Rhys factor counts the phonons in its relaxation. A barrier on the curves is the least classical energy at which the two states meet, with the carrier at its band's edge. Tunnelling or a crossing off the line can make a real activation energy far lower, and a repulsive centre's field adds to it. Marcus's is (released − λ)²/4λ, for the mean relaxation energy λ, where the two are within twofold. A capture is inverted if it releases more than the final charge's relaxation energy. Light's energies are vertical ones, between the level and that band's edge. They're given where they lie in the gap and both charges keep the carrier on the defect, and don't show that it glows. A width is at half height, for a Gaussian. It takes one vibration along the line for all those in the cell, and so is narrower than they would give wherever soft and stiff ones both take part. A cross-section is for direct capture by many phonons alone, into one final structure, and is the coefficient over √(3kT/m), with the density-of-states mass. It leaves out capture through excited or hydrogen-like states, other vibrations, Auger capture and light, so a real one can be far larger. The carrier is taken to be in its band, though many oxides trap holes by themselves. A host's atom between the sites, with an empty site beside it, has sometimes just swung aside by about 1 Å, with its bonds whole. A small v is a vacancy.", "notes_with_values_in_HSE06_unless_they_name_another_method": ["In this host HSE06 traps a hole with no defect, about 0.24 eV from its band's edge. So a defect binds one only by as much as its level is deeper than that.", "Some of these results are doubtful; see the notes after them."], "band_gap_eV": {"HSE06": 4.21, "DD-r²SCAN": 5.54, "HISS": 5.39, "r²SCAN": 3.02}, "level_above_valence_band_eV": {"HSE06": 1.16, "DD-r²SCAN": 1.54, "HISS": 1.64, "r²SCAN": 0.08}, "distance_between_the_minima_u½Å": {"HSE06": 4.36, "DD-r²SCAN": 4.38, "HISS": 4.49, "r²SCAN": 4.17}, "longest_move_of_an_atom_Å": {"HSE06": 0.6, "DD-r²SCAN": 0.6, "HISS": 0.61, "r²SCAN": 0.58}, "part_of_each_relaxation_energy_from_ions_beyond_the_cell_eV": 0.3, "states": [{"charge": 2, "net_spin_μB": 0, "structure_in_HSE06": "One N lies 0.61 Å from a 3-fold site of O, with 1 O at 1.50 Å, 2 Ga at 1.98 Å and 1 Sn at 2.12 Å. One Sn lies on a 6-fold site of Ga, with 5 O at 2.01 to 2.12 Å and 1 N at 2.12 Å. Those two atoms are 2.12 Å apart.", "relaxation_energy_eV": {"HSE06": 2.34, "DD-r²SCAN": 2.49, "HISS": 2.82, "r²SCAN": 1.37}, "phonon_energy_meV": {"HSE06": 82, "DD-r²SCAN": 80, "HISS": 87, "r²SCAN": 72}, "Huang_Rhys_factor": {"HSE06": 29.0, "DD-r²SCAN": 31.0, "HISS": 33.0, "r²SCAN": 19.0}}, {"charge": 1, "net_spin_μB": 1, "structure_in_HSE06": "One N lies on a 3-fold site of O, with 2 Ga at 1.89 Å and 1 Sn at 2.05 Å. One Sn lies on a 6-fold site of Ga, with 5 O at 2.03 to 2.11 Å and 1 N at 2.05 Å. Those two atoms are 2.05 Å apart.", "relaxation_is_a_rough_one_from_an_extended_curve_in": "HSE06, DD-r²SCAN, HISS and r²SCAN", "relaxation_energy_eV": {"HSE06": 4.04, "DD-r²SCAN": 4.38, "HISS": 4.72, "r²SCAN": 3.66}, "phonon_energy_meV": {"HSE06": 32, "DD-r²SCAN": 34, "HISS": 34, "r²SCAN": 32}, "Huang_Rhys_factor": {"HSE06": 120.0, "DD-r²SCAN": 120.0, "HISS": 130.0, "r²SCAN": 110.0}}], "electron_capture": {"reaction": "N_O–Sn_Ga(+2) + e⁻ → N_O–Sn_Ga(+1)", "centre": "attractive", "energy_released_eV": {"HSE06": 3.05, "DD-r²SCAN": 4.0, "HISS": 3.75, "r²SCAN": 2.94}, "barrier_rests_on_an_extended_curve_in": "HSE06, DD-r²SCAN, HISS and r²SCAN", "barrier_on_the_curves_eV": {"HSE06": 0.09, "DD-r²SCAN": 0.01, "HISS": 0.08, "r²SCAN": 0.05}, "Marcus's_barrier_eV": {"HSE06": 0.0, "DD-r²SCAN": 0.02, "HISS": 0.0}, "no_cross_section": "No usable electron–phonon coupling was obtained."}, "hole_capture": {"reaction": "N_O–Sn_Ga(+1) + h⁺ → N_O–Sn_Ga(+2)", "centre": "repulsive", "energy_released_eV": {"HSE06": 1.16, "DD-r²SCAN": 1.54, "HISS": 1.64, "r²SCAN": 0.08}, "Marcus's_barrier_eV": {"HSE06": 0.32, "DD-r²SCAN": 0.26, "HISS": 0.3}, "no_cross_section": "No usable electron–phonon coupling was obtained."}, "agreement_between_methods": {"the_level_lies": {"in the gap's lower half": "HSE06, DD-r²SCAN, HISS and r²SCAN"}, "the_lower_barrier_on_the_curves_is": {"the electron's": "HSE06, DD-r²SCAN, HISS and r²SCAN"}, "the_electron's_capture_is": {"not inverted": "HSE06, DD-r²SCAN, HISS and r²SCAN"}, "the_hole's_capture_is": {"not inverted": "HSE06, DD-r²SCAN, HISS and r²SCAN"}, "range_of_λ_among_the_hybrids_as_percent_of_its_mean": 17}, "atoms_in_HSE06": {"orbital_that_takes_the_carrier": "By Löwdin's projections at x = 0.5 and one k-point, which can make like atoms differ, it has 58% on N1 (mostly p) and 26% on O1 (mostly p), and 1% on the half of the atoms that is furthest from the defect.", "bonds_and_near_distances_that_change_most_Å_from_+2_to_+1": ["O1–N1 1.501 → 2.657", "Ga5–O1 2.287 → 1.976", "Ga4–O1 2.041 → 1.846", "Ga3–O1 2.031 → 1.846", "Ga2–N1 1.980 → 1.889", "Ga1–N1 1.977 → 1.889"], "columns": "atom | place at x = 0, in Å from the defect's middle | move to x = 1, in Å | moments at x = 0 and 1, in μB | Bader charges likewise", "nearest_atoms": ["N1 | -1.05 0.00 0.12 | 0.05 0.00 -0.60 | 0.00 0.77 | -0.92 -1.18", "Sn1 | 1.05 0.00 -0.12 | -0.03 0.00 -0.01 | 0.00 0.03 | 2.55 2.55", "O1 | -1.31 0.00 1.60 | -0.15 0.00 0.54 | 0.00 0.06 | -0.93 -1.32", "Ga1 | -1.96 1.56 -0.69 | -0.02 0.03 -0.09 | 0.00 0.03 | 1.92 1.93", "Ga2 | -1.96 -1.56 -0.69 | -0.02 -0.03 -0.09 | 0.00 0.03 | 1.92 1.93", "O2 | 1.30 1.58 -1.33 | 0.07 0.02 -0.01 | 0.00 0.00 | -1.33 -1.33", "O3 | 1.31 -1.58 -1.33 | 0.06 -0.02 0.00 | 0.00 0.00 | -1.33 -1.33", "O4 | 2.98 -0.01 0.53 | -0.02 0.01 0.01 | 0.00 0.00 | -1.34 -1.34", "O5 | 0.92 -1.57 1.29 | -0.06 0.03 0.01 | 0.00 0.00 | -1.34 -1.34", "O6 | 0.91 1.57 1.30 | -0.06 -0.02 0.00 | 0.00 0.00 | -1.34 -1.34", "Ga3 | -0.45 -1.59 2.52 | -0.07 0.07 0.06 | 0.00 0.00 | 1.97 1.98", "Ga4 | -0.45 1.60 2.53 | -0.07 -0.07 0.05 | 0.00 0.00 | 1.96 1.98", "Ga5 | -3.58 0.00 1.89 | 0.16 0.00 0.05 | 0.00 0.00 | 2.03 2.05", "O7 | -0.11 -0.01 -3.25 | -0.01 0.01 -0.01 | 0.00 0.03 | -1.34 -1.33"]}, "curves_in_HSE06": {"columns": "x | Q in u½Å | the cell's energy in eV above its own minimum, of N_O–Sn_Ga(+2) | of N_O–Sn_Ga(+1). Brackets mark a point that the curve leaves out, as one charge's electrons are changing their state there or before it, and a dash one that wasn't obtained.", "points": ["-0.31 | -1.37 | 2.677 | (5.756)", "-0.25 | -1.10 | 1.456 | (4.538)", "-0.18 | -0.79 | 0.622 | (3.704)", "-0.14 | -0.61 | 0.331 | (3.410)", "0.00 | 0.00 | 0.000 | (3.047)", "0.17 | 0.73 | 0.242 | 2.377", "0.33 | 1.45 | 0.700 | 1.333", "0.50 | 2.18 | 1.160 | 0.669", "0.67 | 2.90 | 1.539 | 0.277", "0.83 | 3.63 | 1.822 | 0.067", "1.00 | 4.36 | 2.043 | 0.000", "1.24 | 5.40 | (2.347) | 0.133", "1.51 | 6.59 | (2.798) | 0.595", "1.79 | 7.79 | (3.467) | 1.398", "2.08 | 9.06 | (4.433) | 2.606"]}, "host_crystal": {"primitive_cell_Å": ["0.0000 3.0398 0.0000", "-1.3888 0.0000 5.6410", "6.1283 -1.5199 0.0022"], "supercell_matrix": [[-2, -2, -1], [-4, 1, 0], [1, -1, -2]], "nearest_image_Å": 12.6, "means_over_directions_in_r²SCAN": {"optical_permittivity": 3.78, "static_permittivity": 11.0, "mean_longitudinal_optical_phonon_meV": 80}, "masses_of_one_band_and_valley_in_HSE06": {"electron": {"density_of_states": 0.27, "harmonic_mean": 0.27}, "hole": {"density_of_states": 3.7, "harmonic_mean": 3.6}}}, "notes_on_the_results": {"notes_with_values_in_HSE06_unless_they_name_another_method": ["At the other charge's structure N_O–Sn_Ga(+2) has a lower electronic state than the one whose values are given: by 0.49 eV in HSE06 (net spin 2 μB), 0.57 eV in DD-r²SCAN (net spin 2 μB), 0.46 eV in HISS (net spin 2 μB) and 0.52 eV in r²SCAN (net spin 2 μB).", "In the search for starts this pair at +2 lay above its separated parts at every Fermi level, so there it isn't bound, and would last only while they can't move.", "In HSE06 and HISS an atom moves by over 0.6 Å, so one straight vibration describes the change only roughly.", "In r²SCAN the relaxation energy of N_O–Sn_Ga(+2) is from a calculated point that the curves leave out, where the carrier has partly spread. The extended curve passes above it, at 1.96 eV, since the spreading lowers that point and the extension can overshoot."]}, "run_times": ["HSE06 relaxation and search for lower electronic states in our DFT code, 3 runs (170 atoms): 24 to 30 s each on one H100.", "HSE06 in our DFT code: both charges' relaxations, the points of both curves, and the searches for lower electronic states (170 atoms): 283 s on one H100.", "HSE06 relaxation of the perfect supercell, and band edges in the primitive cell, in our DFT code (170 atoms): 19 s on one H200.", "DD-r²SCAN in our DFT code: both charges' relaxations, the points of both curves, and the searches for lower electronic states (170 atoms): 326 s on one H100.", "DD-r²SCAN relaxation of the perfect supercell, and band edges in the primitive cell, in our DFT code (170 atoms): 17 s on one H200.", "HISS in our DFT code: both charges' relaxations, the points of both curves, and the searches for lower electronic states (170 atoms): 311 s on one H100.", "HISS relaxation of the perfect supercell, and band edges in the primitive cell, in our DFT code (170 atoms): 51 s on one H200.", "r²SCAN in our DFT code: both charges' relaxations, the points of both curves, and the searches for lower electronic states (170 atoms): 1,067 s on 32 vCPUs (Intel Xeon 6975P-C).", "r²SCAN relaxation of the perfect supercell, and band edges in the primitive cell, in our DFT code (170 atoms): 20 s on 32 vCPUs (AMD EPYC)."]}